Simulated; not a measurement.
{"formula": "Fe3GeTe2", "space_group": "P6_3/mmc", "property": "magnetic ground state among collinear orders", "method": {"name": "r²SCAN+rVV10", "program": "dft", "known_error": "On metals of V to Ni other than oxides and halides in our tests, it told rightly whether a magnet has a net moment or is an antiferromagnet in 82 of 96, made strong magnets' net moments 14% too large on average, and gave moments to 13 of 22 that have no magnetic order. Its competing phases and elements may have used one too. Put on one zero, their energies agreed within 0.13 meV per atom in nine of ten, but about one magnetic run in fifty ended in another state."}, "notes": ["The moments are spins alone, and a site's is that within a sphere whose radius is about 0.4 of its atom's shortest bond.", "A label such as Fe1 counts that element's sites, in the structure's order.", "The values with spin–orbit coupling rest on a further run, with no atom moved and the spins started along c. All the others leave it out.", "The polarisation is averaged over about 0.1 eV.", "Moments that are too large can reverse the polarisation's sign, as they do in iron.", "In our tests, without rVV10, r²SCAN made most magnetic metals' net moments too large, a few by over half. A weak moment can be several times too large, and even a large one may not be real."], "caution": "Some of these results are doubtful; see the notes after them.", "values": {"magnetic_order": "ferromagnetic", "kind_of_order_is_decided_in_this_method": true, "net_moment_μB_per_formula_unit": 6.95, "magnetisation_T": 0.69, "site_moments_μB": {"Fe1": 1.93, "Fe2": 2.77, "Ge": -0.11, "Te": -0.09}, "spin_polarisation_at_fermi_level_percent": 36, "with_spin_orbit": {"sizes_of_spin_moments_μB": {"Fe": {"from": 1.95, "to": 2.78}}, "net_spin_moment_μB_per_formula_unit": 7.03}, "without_it_on_the_same_k_points": {"sizes_of_spin_moments_μB": {"Fe": {"from": 1.95, "to": 2.78}}, "net_spin_moment_μB_per_formula_unit": 7.02}, "list_of_orders": [{"order": "parallel spins", "energy_meV_per_magnetic_atom": 0}, {"order": "spins opposed in none of the Fe2–Fe2 pairs at 2.42 Å, none of the Fe1–Fe2 pairs at 2.62 Å and all of the Fe2–Fe2 pairs at 5.86 Å", "energy_meV_per_magnetic_atom": 7.5}, {"order": "spins opposed in none of the Fe2–Fe2 pairs at 2.42 Å, 1/6 of the Fe1–Fe2 pairs at 2.62 Å and none of the Fe2–Fe2 pairs at 5.86 Å", "energy_meV_per_magnetic_atom": 60}, {"order": "spins opposed in all of the Fe2–Fe2 pairs at 2.42 Å, half of the Fe1–Fe2 pairs at 2.62 Å and none of the Fe2–Fe2 pairs at 5.86 Å", "energy_meV_per_magnetic_atom": 189}]}, "measured": ["Measured: saturation moment per atom 0.7391 μB (2 K, vibrating-sample magnetometry)."], "structure": {"cell": {"a": 4.033, "c": 16.561}, "sites": [["Fe", "2c", "1/3", "2/3", 0.25], ["Fe", "4e", 0, 0, 0.1768], ["Ge", "2d", "1/3", "2/3", 0.75], ["Te", "4f", "1/3", "2/3", 0.0925]], "relaxed_in": "r²SCAN+rVV10", "starting_structure": "a calculated one from the Materials Cloud three-dimensional crystals database, as copied in the data set Massive Atomic Diversity"}, "ground_state": {"method": "r²SCAN+rVV10", "program": "dft", "energy_above_hull_meV_per_atom": 18}, "notes_on_the_results": {"notes": ["By their coarse meshes of k-points, the list's energies can be several meV off.", "This is the lowest state found from 20 collinear starts. The list's distances and energies, per Fe, are from rougher runs with fewer k-points, on the structure relaxed from parallel spins. With the two compared states relaxed and with the full k-points, the best other state lies 5.6 meV per Fe higher. The list leaves out further states, from +120 up."]}}